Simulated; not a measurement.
{"formula": "NaInI4", "space_group": "P2_1/c", "property": "Bader charges", "method": {"name": "r²SCAN+rVV10, with Bader's analysis of the density", "program": "our DFT code", "known_error": "In our tests on over 100 crystals, our DFT code's and VASP's mean charges of an element differed by 0.01 e in the median, and by about 0.3 e at most, in perchlorates, where our DFT code's match a calculation with all the electrons."}, "notes": ["Sites are numbered by element in the order of the structure's list, and are given only where an element's atoms differ by 0.05 e or more.", "A Bader charge is not an oxidation state: in a salt it's usually smaller, and in an alloy it also counts how the atoms share the space.", "Our own script averages the atoms' charges, and gives any maximum of the density on a bond between two like atoms of a non-metal or metalloid to those atoms.", "The values leave out spin–orbit coupling.", "The remaining notes are on the crystal's structure and ground state.", "The gap of a halide in r²SCAN+rVV10 is typically 25 to 35% too narrow, by our tests.", "With spin–orbit coupling a gap in r²SCAN+rVV10 is usually too narrow, so it needn't be nearer the real one than the gap without."], "caution": "The crystal's structure or ground state is in some doubt; see the notes after the results.", "structure": {"cell": {"a": 8.474, "b": 7.546, "c": 15.389, "beta": 92.57}, "sites": [["Na", "4e", 0.1443, -0.001, 0.3718], ["In", "4e", 0.3021, 0.688, 0.0986], ["I", "4e", 0.0556, 0.6498, 0.6803], ["I", "4e", 0.1928, 0.1534, 0.5684], ["I", "4e", 0.3239, 0.6609, 0.4391], ["I", "4e", 0.4319, 0.2041, 0.2971]], "relaxed_in": "r²SCAN+rVV10", "starting_structure": "a measured one from the Crystallography Open Database"}, "values": {"mean_charges_e": {"Na": 0.86, "In": 1.15, "I": -0.5}, "charges_of_unlike_sites_e": {"I1": -0.54, "I2": -0.53, "I3": -0.47, "I4": -0.47}, "mean_basin_volumes_Å3": {"Na": 10.2, "In": 21.7, "I": 53.1}}, "ground_state": {"method": "r²SCAN+rVV10", "program": "our DFT code", "energy_above_hull_meV_per_atom": 0, "magnetic_order": "none"}, "notes_on_the_results": {"notes": ["The remaining notes are on the crystal's structure and ground state.", "The ground state's band edges weren't searched for again with spin–orbit coupling, so its gap with that may be too wide."]}, "run_times": {"this_property": ["Our DFT code, r²SCAN+rVV10 single point with Bader charges (24 atoms, 48 k-points): 38 s on 16 vCPUs (AMD EPYC)."]}}